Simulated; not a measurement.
{"formula": "NiNb2O6", "space_group": "Pbcn", "property": "surface energy and band edges", "of": {"face": "(1 0 0)", "termination": "O, with Nb at 1.37 Å beneath it as cut"}, "method": {"name": "r²SCAN+U (U = 2.4 eV on Ni) on a slab, with HSE06 for the band edges that are marked so", "program": "dft", "known_error": "Magnets with a gap are untested, and on ten faces of other crystals ionisation energies were on average 0.8 eV too low in r²SCAN and 0.4 eV off in HSE06, and up to 1.7 and 1.1 too low. No slab in those tests had a U."}, "notes": ["The slab was started in the crystal's magnetic order, and no other was tried at the face.", "The band edges are the crystal's own, and leave out the face's states in the gap.", "The moments are sizes, for each element's outermost atoms, however deep those lie. Each is within a sphere whose radius is about 0.4 of its atom's shortest bond, so a change in that bond at the face changes the value by that alone.", "The cut isn't flat, but goes round some atoms.", "The cut breaks 27.9 Nb–O (2.07 to 2.29 Å) bonds per nm², for the two new faces together.", "With a U, the d or f electrons at a face may have several states, and no other was sought.", "The slab is bare and stoichiometric. A learned potential (PET-OMat) chose its cut and starting positions, from which r²SCAN+U relaxed it, with its middle held. A reconstruction may have been missed.", "The remaining notes are on the crystal's structure and ground state.", "In our tests on oxides of divalent Mn or Ni, the gap in r²SCAN with a U was mostly too narrow, by up to 1.8 eV.", "r²SCAN+U can choose the wrong magnetic order, or give one to a crystal that really has none."], "caution": "Some of these results are doubtful; see the notes after them.", "values": {"surface_energy_J_per_m2": 1.33, "ionisation_energy_eV": 10.24, "electron_affinity_eV": 7.08, "ionisation_energy_hse06_eV": 10.99, "electron_affinity_hse06_eV": 6.84, "gap_at_face_eV": 2.37, "filled_surface_states_above_valence_top_eV": 0.8, "tensile_surface_stress_averaged_over_directions_N_per_m": -0.5, "outer_atoms_move_out_from_slab_middle_A": {"O": 0.03}, "moment_within_spheres_of_topmost_atoms_μB": {"Ni": 1.69}, "their_moment_within_spheres_in_the_crystal_μB": {"Ni": 1.7}}, "structure": {"cell": {"a": 14.085, "b": 5.701, "c": 5.021}, "sites": [["Ni", "4c", 0, 0.1546, 0.25], ["Nb", "8d", 0.1589, 0.3173, 0.7456], ["O", "8d", 0.0787, 0.1155, 0.9109], ["O", "8d", 0.0945, 0.3929, 0.4214], ["O", "8d", 0.2442, 0.3763, 0.0751]], "relaxed_in": "r²SCAN+U (U = 2.4 eV on Ni)", "starting_structure": "a measured one from the Crystallography Open Database", "slab": {"atoms": 72, "thickness_A": 28.2, "surface_cell": {"a": 5.02, "b": 5.7, "gamma": 90.0}}}, "ground_state": {"method": "r²SCAN+U", "program": "dft", "energy_above_hull_meV_per_atom": 0, "magnetic_order": "ferromagnetic", "kind_of_order_is_decided_in_this_method": false}, "notes_on_the_results": {"notes": ["Relaxing moves O atoms by up to 1.1 Å, so the values are of a face that has rearranged, and may no longer end as it was cut.", "Another cut of this face gives 1.28 J/m².", "The remaining notes are on the crystal's structure and ground state.", "The magnetic order is undecided, since the lowest states are too close to rank with confidence.", "The gap depends on the order: in r²SCAN+U and on the same k-points, another state, with opposed spins and no net moment, has a gap that is 0.15 eV wider."]}, "run_times": {"this_property": ["The learned potential PET-OMat, first guess at the structure, which DFT may not use (36 atoms): 11 s on 4 vCPUs (AMD EPYC).", "The learned potential PET-OMat, screening and relaxations of candidate slabs, 4 runs: from 2.1 min (at most 96 atoms, 1 face) to 13 min (at most 200 atoms, 11 faces) on 16 vCPUs (AMD EPYC), summing to 22 min.", "r²SCAN+U relaxation in a fixed cell, 8 runs (spin-polarised, cell with vacuum): from 34 s (36 atoms, 12 k-points, 7 steps) to 3.9 min (108 atoms, 8 k-points, 7 steps) on 16 vCPUs (AMD EPYC), summing to 15 min.", "r²SCAN+U single point, 14 runs (spin-polarised): from 15 s (36 atoms, 32 k-points) to 1.9 min (108 atoms, 8 k-points, cell with vacuum) on 16 vCPUs (AMD EPYC), summing to 12 min.", "r²SCAN+U single point (36 atoms, 9 k-points, spin-polarised, cell with vacuum): 51 s on 4 vCPUs (AMD EPYC).", "r²SCAN+U single point with band energies, 4 runs (spin-polarised, cell with vacuum): from 2.3 min (72 atoms, 16 k-points, bands at 38 k-points) to 3.8 min (108 atoms, 8 k-points, bands at 18 k-points) on 16 vCPUs (AMD EPYC), summing to 12 min.", "r²SCAN+U single point with band energies (36 atoms, 18 k-points, bands at 1 k-point, spin-polarised): 28 s on 4 vCPUs (AMD EPYC).", "HSE06 single point with band energies (36 atoms, 18 k-points, bands at 3 k-points, spin-polarised): 84 s on 16 vCPUs (AMD EPYC).", "HSE06 single point, 4 runs (spin-polarised, cell with vacuum): from 13 min (36 atoms, 9 k-points) to 70 min (72 atoms, 3 k-points) on 16 vCPUs (AMD EPYC), summing to 2.5 h.", "Together these used 57 vCPU-hours.", "These runs were for 4 cuts of its faces together."]}}